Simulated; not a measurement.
{"material": "Im-3m Mo(110) on I4₁md TaAs(101)", "family": "joints between two conductors", "design": {"substrate": "TaAs", "film": "Mo", "fit": 1}, "method": "One abrupt interface between two stoichiometric slabs in vacuum, at 0 K, with the film strained to the substrate. Indices are on the axes of each space group's standard setting. Each crystal was relaxed beforehand in r²SCAN+rVV10 in VASP. The learned potential PET-MAD ranked its faces and endings, and with D3 chose the arrangement, and but for magnetic metals and some other magnets set the film's thinning and inner displacements and each slab's far face, which DFT holds as they are. r²SCAN+rVV10 in our DFT code (PAW, 480 eV, dipole correction) relaxed up to 6 Å on each side of the interface, and the same atoms of each slab alone, for up to three pairs of endings. The values are those of the pair with the highest work of separation less the cost of its two cuts, which is the potential's less what the bare slabs gain in DFT.", "check_against_measurements": {"summary": "The works were compared with published values for 30 pairs. The 6 pairs of solid elements, whose values rest on estimated surface energies, were 0.27 J/m² off (root mean square), but the 24 of a metal on a carbide, nitride or boride, mostly measured as liquid drops and then raised by 28% (the median by which the solid metals' calculated surface energies exceed their liquids' measured surface tensions), were 1.3 J/m² too high on average, and their differences hardly beat predicting none (1.15 against 1.26 J/m²). The work functions of 41 faces, nearly all of elements, were 0.31 eV off, and 0.11 eV too low on average. Works between other compounds, and the distance, are unchecked. About a fifth of the library was added after this comparison: most of its magnets, ordered alloys and semimetals, every crystal of over 24 atoms, and those with Pr, Nd or a noble gas.", "properties": {"work of separation": {"bar": "missed, with an error in a change of 1.18 J/m², against a bar of 0.45 and 1.44 for predicting no change", "least_change_taken_as_resolved": "1.45 J/m²"}, "contact potential": {"bar": "missed, with an error in a change of 0.41 eV, against a bar of 0.30 and 0.82 for predicting no change", "least_change_taken_as_resolved": "0.45 eV"}}}, "warnings": ["Nothing tests how far the two crystals would react in time, or whether this interface could be grown. Other faces, endings or oxygen contents can give very different values."], "caution": "Some of these results are doubtful; see the notes after them.", "substrate": {"formula": "TaAs", "space_group": "I4_1md", "lattice_lengths_A": [3.437, 3.437, 11.67], "face": "(101)", "cells_in_the_ending": 1, "outer_planes_before_relaxing": "As, Ta at 0.6 Å, Ta at 1.4 Å, As at 2.5 Å", "on_the_relaxed_bare_face": "each element's outermost atom lies at a depth of 0.0 Å for As and 0.7 Å for Ta", "bare_work_function_eV": 4.66}, "film": {"formula": "Mo", "space_group": "Im-3m", "lattice_lengths_A": [3.149, 3.149, 3.149], "face": "(110)", "cells_in_the_ending": 1, "outer_planes_before_relaxing": "Mo, Mo at 2.2 Å", "note": "The lattice lengths are the unstrained crystal's, and the bare levels the strained film's.", "bare_work_function_eV": 4.71}, "fit": "6 cells of Mo(110) on 2 of TaAs(101), with [001] along [1-1-1], in 41.8 Å² and 68 atoms; the film is strained by +2.0% and −2.5% in the plane and +0.1% along its normal", "values": {"work_of_separation_J_per_m2": 4.44, "shortest_distance_across_A": 2.49, "contact_potential_eV": 0.05}, "standard_errors": {}, "definitions": {"work_of_separation_J_per_m2": "The energy to part the interface into two relaxed slabs, with the film still strained.", "shortest_distance_across_A": "The shortest distance between an atom of the substrate and one of the film.", "contact_potential_eV": "The film's work function less the substrate's, on the bare faces that join."}, "search": ["the learned potential PET-MAD, with D3's dispersion, relaxed 32 placings of 2 pairs of endings, and has a work of separation of 4.77 J/m² for this one", "TaAs ends, before relaxing and in one cell of its face, in As, Ta at 0.6 Å, Ta at 1.4 Å, As at 2.5 Å"], "other_endings": ["in the same DFT with TaAs ending in As, As at 0.8 Å, Ta at 1.4 Å, Ta at 2.2 Å, which ranks 0.95 J/m² behind: contact potential −0.75 eV and work of separation 3.61 J/m², with a bare work function of 5.46 eV for TaAs and Mo–As nearest across (its joined cell's furthest atom, of Mo, moved 0.30 Å)"], "bonding": "shortest distance across 2.49 Å (Mo–As, the film's atom first); contacts within 1.17 times their covalent radii and 0.7 Å of both atoms' shortest: Mo–As 16.7 per nm² at 2.49–3.18 Å, Mo–Ta 19.1 per nm² at 2.75–3.43 Å", "structure": {"cell_A": [[1.719, 6.083, 0.0], [-6.875, 0.0, 0.0], [0.0, 0.0, 38.4]], "symbols": "As Ta Ta As As Ta Ta As As Ta Ta As As Ta Ta As As Ta Ta As As Ta Ta As As Ta Ta As As Ta Ta As Mo Mo Mo Mo Mo Mo Mo Mo Mo Mo Mo Mo Mo Mo Mo Mo Mo Mo Mo Mo Mo Mo Mo Mo Mo Mo Mo Mo Mo Mo Mo Mo Mo Mo Mo Mo", "substrate_atoms": 32, "positions_from_the_learned_potential_A": [[-1.74, 1.95, 6.62], [-3.44, 5.92, 7.92], [-3.44, 2.36, 8.59], [-1.72, 4.31, 9.1], [-1.72, 1.04, 10.07], [-3.44, 4.73, 11.1], [-3.44, 1.46, 11.95], [-1.72, 3.33, 12.48], [-1.72, 0.05, 13.31], [-3.44, 3.75, 14.39], [-3.44, 0.51, 15.21], [-1.74, 2.39, 15.82], [-3.42, 5.16, 16.53], [-3.46, 2.94, 17.9], [-1.69, 5.37, 18.5], [-1.73, 1.25, 18.86], [-5.18, 1.95, 6.62], [0.0, 5.92, 7.92], [-0.0, 2.36, 8.59], [-5.15, 4.31, 9.1], [-5.16, 1.04, 10.07], [-0.0, 4.73, 11.1], [0.0, 1.46, 11.95], [-5.16, 3.33, 12.48], [-5.16, 0.05, 13.31], [-0.0, 3.74, 14.39], [-0.0, 0.52, 15.22], [-5.14, 2.4, 15.81], [-0.01, 5.15, 16.53], [-0.02, 2.85, 17.76], [-5.16, 5.42, 18.47], [-5.17, 1.24, 18.79], [-1.78, 1.31, 31.78], [-1.35, 2.83, 29.65], [-1.78, 1.31, 27.42], [-1.35, 2.84, 25.2], [-1.77, 1.33, 23.03], [-1.37, 2.97, 20.67], [-4.36, 0.3, 31.78], [-3.93, 1.82, 29.65], [-4.35, 0.3, 27.42], [-3.93, 1.82, 25.2], [-4.37, 0.3, 22.99], [-3.82, 1.77, 20.82], [-5.22, 5.37, 31.78], [-6.5, 0.8, 29.65], [-5.21, 5.37, 27.42], [-6.5, 0.81, 25.2], [-5.2, 5.36, 22.98], [-6.58, 0.83, 20.86], [-0.92, 4.36, 31.78], [-0.49, 5.87, 29.65], [-0.92, 4.35, 27.42], [-0.49, 5.87, 25.21], [-0.92, 4.34, 22.98], [-0.44, 5.84, 20.92], [-3.5, 3.34, 31.78], [-3.07, 4.86, 29.65], [-3.5, 3.34, 27.42], [-3.07, 4.86, 25.21], [-3.5, 3.35, 22.95], [-3.13, 4.81, 20.72], [-6.08, 2.33, 31.78], [-5.64, 3.85, 29.65], [-6.07, 2.33, 27.42], [-5.64, 3.84, 25.2], [-6.07, 2.34, 22.94], [-5.65, 3.79, 20.58]], "relaxed_positions_A": [[-1.74, 1.95, 6.62], [-3.44, 5.92, 7.92], [-3.44, 2.36, 8.59], [-1.72, 4.31, 9.1], [-1.72, 1.04, 10.07], [-3.44, 4.73, 11.1], [-3.44, 1.46, 11.95], [-1.72, 3.33, 12.48], [-1.72, 0.05, 13.31], [-3.43, 3.75, 14.39], [-3.44, 0.5, 15.22], [-1.73, 2.38, 15.84], [-3.43, 5.15, 16.54], [-3.44, 2.93, 17.91], [-1.7, 5.39, 18.49], [-1.73, 1.26, 18.9], [-5.18, 1.95, 6.62], [0.0, 5.92, 7.92], [-0.0, 2.36, 8.59], [-5.15, 4.31, 9.1], [-5.16, 1.04, 10.07], [-0.0, 4.73, 11.1], [0.0, 1.46, 11.95], [-5.16, 3.33, 12.48], [-5.16, 0.05, 13.31], [-0.0, 3.75, 14.4], [0.0, 0.51, 15.24], [-5.14, 2.39, 15.83], [0.01, 5.15, 16.56], [-0.02, 2.85, 17.77], [-5.14, 5.45, 18.5], [-5.16, 1.26, 18.81], [-1.78, 1.33, 31.84], [-1.35, 2.85, 29.71], [-1.78, 1.33, 27.48], [-1.36, 2.85, 25.25], [-1.77, 1.34, 23.07], [-1.35, 2.97, 20.74], [-4.36, 0.32, 31.84], [-3.93, 1.83, 29.71], [-4.36, 0.31, 27.48], [-3.93, 1.83, 25.26], [-4.37, 0.31, 23.05], [-3.84, 1.8, 20.86], [-5.22, 5.38, 31.84], [-6.51, 0.82, 29.71], [-5.22, 5.38, 27.48], [-6.51, 0.82, 25.25], [-5.2, 5.37, 23.03], [-6.57, 0.85, 20.89], [-0.92, 4.37, 31.84], [-0.49, 5.89, 29.71], [-0.92, 4.37, 27.48], [-0.48, 5.89, 25.26], [-0.92, 4.36, 23.04], [-0.46, 5.85, 20.94], [-3.5, 3.36, 31.84], [-3.07, 4.87, 29.71], [-3.5, 3.36, 27.48], [-3.07, 4.88, 25.26], [-3.51, 3.36, 22.99], [-3.14, 4.81, 20.76], [-6.08, 2.34, 31.84], [-5.65, 3.86, 29.71], [-6.08, 2.34, 27.48], [-5.64, 3.85, 25.25], [-6.06, 2.35, 23.01], [-5.68, 3.81, 20.64]], "largest_force_eV_per_A": 0.067}, "notes_on_the_results": {"warnings": ["TaAs has few states at its Fermi level, which its faces, strain or doping can therefore move, and it's calculated without spin–orbit coupling."]}, "run_times": ["structure search with the learned potential PET-MAD and D3 (68 atoms): 162 s on 16 vCPUs (AMD EPYC).", "r²SCAN+rVV10 relaxation of a slab in our DFT code, 5 runs (32 to 68 atoms): 54 to 466 s each on 16 vCPUs (AMD EPYC).", "r²SCAN+rVV10 single point of a slab in our DFT code, 2 runs (68 atoms): 194 to 199 s each on 60 vCPUs (Intel Xeon).", "r²SCAN+rVV10 single point of a slab in our DFT code, 3 runs (32 to 36 atoms): 62 to 104 s each on 16 vCPUs (AMD EPYC)."]}